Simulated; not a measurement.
{"formula": "Na4LiOsO6", "space_group": "C2/m", "property": "electric field gradients and quadrupole couplings", "method": {"name": "r²SCAN", "program": "dft", "known_error": "These runs use the DFT code's usual PAW data, as the ground state did."}, "notes": ["The gradients are for atoms at rest. Vzz is the tensor's principal value of largest size. A coupling is the size of eQVzz/h, for the isotope's tabulated quadrupole moment Q (Stone, IAEA, INDC(NDS)-0833, 2021). A site's number counts its element's sites in the structure's order.", "Spin–orbit coupling is left out, which can move the gradients at and beside Os. In our tests it moved some heavy elements' by next to nothing, and Bi's in Bi₂Se₃ by over half.", "We haven't compared a gradient at Os with measurement, so the known error doesn't cover it.", "The gradients are those of the magnetic state, whose order, uneven filling of the orbitals or slight distortion can give a site a gradient or an asymmetry that the structure's symmetry forbids. Where it makes a site's atoms differ, the largest is given. An NQR line leaves out the hyperfine field of that order, which would split it.", "The gradient at Os depends on how its open d shell is filled, which spin–orbit coupling, left out here, can change. In our tests on four salts of Fe with nearly degenerate d orbitals, the splittings were mostly 1.6 to 3 times too large.", "The remaining notes are on the crystal's structure and ground state.", "The magnetic orders were compared without spin–orbit coupling, which is strong on Os, and can change which is lowest.", "r²SCAN can choose the wrong magnetic order, or give one to a crystal that really has none."], "caution": "Some of these results are doubtful; see the notes after them.", "values": {"sites": {"Na1": {"Vzz_1e21_V_per_m2": 0.67, "asymmetry": 0.51, "isotope": "23Na", "quadrupole_coupling_size_MHz": 1.67, "highest_NQR_line_MHz": 0.871}, "Na2": {"Vzz_1e21_V_per_m2": 0.78, "asymmetry": 0.96, "isotope": "23Na", "quadrupole_coupling_size_MHz": 1.95, "highest_NQR_line_MHz": 1.12}, "Li": {"Vzz_1e21_V_per_m2": 0.31, "asymmetry": 0.19, "isotope": "7Li", "quadrupole_coupling_size_MHz": 0.304, "highest_NQR_line_MHz": 0.153}, "Os": {"Vzz_1e21_V_per_m2": 9.87, "asymmetry": 0.57, "Vzz_axis": "towards a neighbouring O", "isotope": "189Os", "quadrupole_coupling_size_MHz": 205, "highest_NQR_line_MHz": 108}, "O1": {"Vzz_1e21_V_per_m2": 1.55, "asymmetry": 0.4, "isotope": "17O", "quadrupole_coupling_size_MHz": 0.956, "highest_NQR_line_MHz": 0.278}, "O2": {"Vzz_1e21_V_per_m2": 5.49, "asymmetry": 0.69, "isotope": "17O", "quadrupole_coupling_size_MHz": 3.4, "highest_NQR_line_MHz": 0.947}}}, "structure": {"cell": {"a": 5.603, "b": 9.629, "c": 5.528, "beta": 114.81}, "sites": [["Na", "4g", 0, 0.3201, 0], ["Na", "4h", 0, 0.1689, 0.5], ["Li", "2a", 0, 0, 0], ["Os", "2d", 0, 0.5, 0.5], ["O", "4i", 0.3072, 0, 0.6993], ["O", "8j", 0.2318, 0.362, 0.7339]], "relaxed_in": "r²SCAN", "starting_structure": "a calculated one, made by putting other elements into a structure from the Materials Project or the Crystallography Open Database and relaxing it with the learned potential PET-OMat"}, "ground_state": {"method": "r²SCAN", "program": "dft", "energy_above_hull_meV_per_atom": 7, "magnetic_order": "antiferromagnetic"}, "notes_on_the_results": {"notes": ["By Löwdin's projections in the DFT code, Os's d orbitals hold 5.48 electrons, and dxy + dx²−y² − (dxz + dyz)/2 − dz² is +0.39, with z along the axis of Vzz. These counts move charge from anions to cations, so they compare only between sites with like neighbours, and to about 0.03 electron. A positive imbalance makes Vzz more positive, but uneven p orbitals, which aren't counted, often outweigh it.", "Where the asymmetry is near 1, Vzz's sign and axis say little.", "The remaining notes are on the crystal's structure and ground state.", "Without a U, the gap in r²SCAN of a compound with moments on an open d shell can be several times too narrow."]}, "run_times": {"this_property": ["r²SCAN single point with electric field gradients (24 atoms, 150 k-points, spin-polarised): 55 s on 4 vCPUs (Intel Xeon).", "r²SCAN single point (24 atoms, 150 k-points, spin-polarised): 64 s on 16 vCPUs (Intel Xeon).", "Together these used 21 vCPU-minutes."]}}